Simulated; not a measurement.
{"material": "Ru(0001) on Sr₂TiO₄(001) (K₂NiF₄ structure)", "family": "metal films on oxides and halides", "design": {"metal": "Ru(0001)", "substrate": "Sr2TiO4(001)"}, "interface": "Ru(0001) on Sr₂TiO₄(001) (K₂NiF₄ structure)", "metal_structure": "hcp", "model": "A clean film on a clean face, at 0 K. It is strained to a common cell with at least six of its atoms to a layer, and never to a smaller one or a multiple of that, even where the two lattices match, so it usually meets the face at many different sites. The work of adhesion is the work to part them, or twice the metal's surface energy if that is less. The contact angle follows from it by the Young–Dupré equation.", "method": "r²SCAN+rVV10 with PAW at 450 eV, in the DFT code. The learned potential PET-MAD searched for the face's reconstruction and the film's placing, and DFT relaxed the lowest that it found, with the ceramic's lower half held and the film's outer layers rigid. There is no dipole correction. Each material's crystal and surface energy, and an insulator's band edges, were calculated once beforehand, and aren't among this design's timed runs.", "check_against_measurements": {"summary": "The work of adhesion was compared with published wetting, mostly read at second hand (Harding 1970, Ogino 1973, Li 1992, Gladkikh 2015, and others). Nearly all is of liquid drops, whose works were divided by 0.78, the median ratio of the liquids' measured tensions to the calculated surface energies. On 46 pairs, changes were 0.73 J/m² off, against 0.84 for predicting none, but changes of substrate alone were no better than predicting none, and Fe, Co and Ni on silica came out about 1 J/m² too low. So the least change is supported only for a change of metal. A single contact angle, fitted to all pairs, does better, at 0.60. Pairs that reacted in the laboratory were left out, though some are allowed here, such as Ti on MgO. The angle was not scored, and the height and the barrier are unchecked. Three pairs that were found later, on Y₂O₃ and BaTiO₃, were missed by 0.4 to 0.6 J/m², and leave those figures nearly as they are. Only 16 of the listed crystals were compared, so the rest are unchecked, as are films of Sb, Bi and compounds.", "properties": {"work of adhesion": {"bar": "missed, with an error in a change of 0.73 J/m² where at most 0.45 was allowed, and 73% of signs right where 80% were needed", "least_change_taken_as_resolved": "0.8 J/m²"}}, "failed": {"a work of adhesion's change between two substrates": "an error in a change of 0.68 J/m², against a bar of 0.45 and 0.60 for predicting no change"}}, "warnings": ["There is no Hubbard U, and no spin unless the metal is a magnet, so electrons that pass to the oxide's cations are poorly described."], "caution": "Some of these results are doubtful; see the notes after them.", "work_of_adhesion_J_per_m2": 1.0, "work_to_part_J_per_m2": 1.0, "work_to_part_before_sides_relax_J_per_m2": 1.57, "work_to_part_by_PET_MAD_J_per_m2": 0.64, "given_back_as_sides_relax_J_per_m2": {"film": 0.29, "ceramic": 0.28}, "contact_angle_degrees": 134, "metal_surface_energy_J_per_m2": 3.24, "ceramic_surface_energy_mean_of_both_faces_J_per_m2": 0.91, "first_layer_above_highest_ceramic_atom_angstrom": 2.44, "first_layer_to_nearest_ceramic_atom": {"Ru–O": {"least_angstrom": 1.87, "mean_angstrom": 3.35, "film_atoms": 12, "film_atoms_near_the_least": 1, "near_means_within_angstrom": 0.35}, "Ru–Sr": {"least_angstrom": 3.19, "mean_angstrom": 3.51, "film_atoms": 12, "film_atoms_near_the_least": 5, "near_means_within_angstrom": 0.35}, "Ru–Ti": {"least_angstrom": 4.61, "mean_angstrom": 5.21, "film_atoms": 12, "film_atoms_near_the_least": 1, "near_means_within_angstrom": 0.35}}, "in_the_top_angstrom_of_a_cell_of_the_bare_face": "1 O and 1 Sr", "area_angstrom2": 75.1, "film_principal_strains": [0.0165, -0.0219], "angle_as_laid_between_film_shortest_in_plane_bond_and_face_shortest_repeat_degrees": 14.0, "k_mesh": [5, 2, 1], "electron_barrier_with_HSE06_edges_eV": 1.38, "ceramic_HSE06_gap_on_its_mesh_eV": 3.54, "barrier_range_over_the_middle_atoms_eV": 1.42, "barrier_definition": "The bulk's HSE06 conduction edge, lined up on the electrostatic potential at the slab's middle atoms, less the slab's r²SCAN+rVV10 Fermi level. The range is the span of those atoms' line-ups. That span is between single sites of a thin, relaxed slab, and isn't the mean's error. In 173 test designs the innermost atoms alone moved the mean by at most about 0.25 eV.", "bulk_HSE06_and_r2SCAN_edges_seconds_on_16_CPUs": 85, "crystals": ["Sr₂TiO₄ is indexed in I4/mmm, with a = 3.875 Å, c = 12.558 Å, as DFT relaxed it. It started from the Crystallography Open Database's entry 1517788, which PET-MAD relaxed first."], "structure_relaxed_by_PET_MAD": {"cell_angstrom": [[3.875, 3.875, 0.0], [-7.75, 11.625, 0.0], [0.0, 0.0, 30.719]], "elements": ["O", "O", "O", "O", "O", "Sr", "Sr", "Sr", "Sr", "Sr", "Ti", "Ti", "Ti", "Ti", "Ti", "O", "O", "O", "O", "O", "O", "O", "O", "O", "O", "Sr", "Sr", "Sr", "Sr", "Sr", "O", "O", "O", "O", "O", "O", "O", "O", "O", "O", "Sr", "Sr", "Sr", "Sr", "Sr", "Ti", "Ti", "Ti", "Ti", "Ti", "O", "O", "O", "O", "O", "O", "O", "O", "O", "O", "Sr", "Sr", "Sr", "Sr", "Sr", "O", "O", "O", "O", "O", "Ru", "Ru", "Ru", "Ru", "Ru", "Ru", "Ru", "Ru", "Ru", "Ru", "Ru", "Ru", "Ru", "Ru", "Ru", "Ru", "Ru", "Ru", "Ru", "Ru", "Ru", "Ru", "Ru", "Ru", "Ru", "Ru", "Ru", "Ru", "Ru", "Ru", "Ru", "Ru", "Ru", "Ru", "Ru", "Ru", "Ru", "Ru", "Ru", "Ru", "Ru", "Ru", "Ru", "Ru", "Ru", "Ru", "Ru", "Ru"], "positions_angstrom": [[-3.874, 7.753, 5.5], [-3.874, 11.628, 5.5], [0.001, 0.003, 5.5], [0.001, 3.878, 5.5], [0.001, 7.753, 5.5], [-1.941, 9.684, 5.659], [-5.816, 9.684, 5.659], [-5.816, 13.558, 5.659], [1.934, 5.809, 5.659], [-1.941, 5.809, 5.659], [-3.876, 7.748, 7.447], [-3.876, 11.623, 7.447], [-3.876, 15.498, 7.447], [-0.001, 3.873, 7.447], [-0.001, 7.748, 7.447], [-1.939, 7.747, 7.456], [-1.939, 11.622, 7.456], [-5.814, 11.622, 7.456], [1.936, 3.872, 7.456], [-1.939, 3.872, 7.456], [-3.879, 9.686, 7.457], [-3.879, 13.561, 7.457], [-0.004, 1.936, 7.457], [-0.004, 5.811, 7.457], [-0.004, 9.686, 7.457], [-1.938, 9.687, 9.307], [-5.812, 9.687, 9.307], [1.938, 1.938, 9.307], [1.938, 5.812, 9.307], [-1.938, 5.812, 9.307], [-3.875, 7.75, 9.466], [-3.875, 11.625, 9.466], [0.0, 0.0, 9.466], [0.0, 3.875, 9.466], [0.0, 7.75, 9.466], [-2.003, 9.766, 11.806], [-5.817, 9.677, 11.804], [2.033, 1.858, 11.807], [1.94, 5.807, 11.779], [-1.931, 5.802, 11.778], [-3.818, 7.683, 11.955], [-3.871, 11.619, 11.96], [-0.056, 0.047, 11.954], [-0.014, 3.886, 11.953], [0.017, 7.731, 11.953], [-1.928, 9.668, 13.849], [-5.808, 9.68, 13.634], [1.93, 1.937, 13.847], [1.934, 5.81, 13.825], [-1.931, 5.799, 13.828], [-3.915, 9.686, 13.887], [-3.818, 13.552, 13.916], [0.018, 1.921, 13.749], [0.008, 5.808, 13.811], [-0.006, 9.684, 13.764], [-1.939, 7.753, 13.751], [-1.936, 11.666, 13.911], [-5.798, 11.571, 13.889], [1.95, 3.857, 13.767], [-1.928, 3.87, 13.808], [-3.844, 7.707, 15.688], [-3.875, 11.609, 15.705], [3.845, 3.895, 15.682], [0.002, 3.858, 15.695], [0.001, 7.737, 15.694], [-1.906, 9.634, 15.73], [-5.74, 9.738, 16.259], [-5.854, 13.578, 15.729], [1.99, 5.782, 15.719], [-1.966, 5.851, 15.718], [-3.018, 18.818, 18.884], [-5.004, 16.911, 18.828], [-2.386, 16.239, 18.844], [-4.312, 14.33, 18.866], [-1.881, 13.558, 18.157], [0.764, 13.072, 18.853], [-3.707, 11.745, 18.891], [-1.15, 11.133, 18.871], [1.454, 10.456, 18.832], [-0.513, 8.549, 18.883], [-5.639, 19.507, 18.863], [-7.592, 17.548, 18.864], [-4.555, 18.403, 20.925], [-6.486, 16.466, 20.932], [-3.899, 15.826, 20.905], [-1.955, 17.745, 20.95], [-3.232, 13.251, 20.954], [-0.695, 12.619, 20.926], [-1.344, 15.143, 20.942], [-2.623, 10.657, 20.956], [-0.022, 10.025, 20.939], [1.886, 11.938, 20.926], [-7.144, 19.059, 20.927], [-5.2, 20.993, 20.926], [-3.06, 18.848, 23.091], [-4.998, 16.91, 23.091], [-2.414, 16.264, 23.091], [-4.352, 14.327, 23.091], [-1.768, 13.681, 23.091], [0.815, 13.035, 23.091], [-3.706, 11.744, 23.091], [-1.123, 11.098, 23.091], [1.461, 10.452, 23.091], [-0.477, 8.514, 23.091], [-5.643, 19.494, 23.091], [-7.581, 17.556, 23.091], [-4.567, 18.417, 25.219], [-6.504, 16.48, 25.219], [-3.921, 15.834, 25.219], [-1.984, 17.771, 25.219], [-3.275, 13.25, 25.219], [-0.692, 12.605, 25.219], [-1.338, 15.188, 25.219], [-2.63, 10.667, 25.219], [-0.046, 10.021, 25.219], [1.891, 11.959, 25.219], [-7.15, 19.063, 25.219], [-5.213, 21.0, 25.219]]}, "structure_relaxed_by_DFT": {"cell_angstrom": [[3.875, 3.875, 0.0], [-7.75, 11.625, 0.0], [0.0, 0.0, 30.719]], "elements": ["O", "O", "O", "O", "O", "Sr", "Sr", "Sr", "Sr", "Sr", "Ti", "Ti", "Ti", "Ti", "Ti", "O", "O", "O", "O", "O", "O", "O", "O", "O", "O", "Sr", "Sr", "Sr", "Sr", "Sr", "O", "O", "O", "O", "O", "O", "O", "O", "O", "O", "Sr", "Sr", "Sr", "Sr", "Sr", "Ti", "Ti", "Ti", "Ti", "Ti", "O", "O", "O", "O", "O", "O", "O", "O", "O", "O", "Sr", "Sr", "Sr", "Sr", "Sr", "O", "O", "O", "O", "O", "Ru", "Ru", "Ru", "Ru", "Ru", "Ru", "Ru", "Ru", "Ru", "Ru", "Ru", "Ru", "Ru", "Ru", "Ru", "Ru", "Ru", "Ru", "Ru", "Ru", "Ru", "Ru", "Ru", "Ru", "Ru", "Ru", "Ru", "Ru", "Ru", "Ru", "Ru", "Ru", "Ru", "Ru", "Ru", "Ru", "Ru", "Ru", "Ru", "Ru", "Ru", "Ru", "Ru", "Ru", "Ru", "Ru", "Ru", "Ru"], "positions_angstrom": [[-3.874, 7.753, 5.5], [-3.874, 11.628, 5.5], [0.001, 0.003, 5.5], [0.001, 3.878, 5.5], [0.001, 7.753, 5.5], [-1.941, 9.684, 5.659], [-5.816, 9.684, 5.659], [-5.816, 13.558, 5.659], [1.934, 5.809, 5.659], [-1.941, 5.809, 5.659], [-3.876, 7.748, 7.447], [-3.876, 11.623, 7.447], [-3.876, 15.498, 7.447], [-0.001, 3.873, 7.447], [-0.001, 7.748, 7.447], [-1.939, 7.747, 7.456], [-1.939, 11.622, 7.456], [-5.814, 11.622, 7.456], [1.936, 3.872, 7.456], [-1.939, 3.872, 7.456], [-3.879, 9.686, 7.457], [-3.879, 13.561, 7.457], [-0.004, 1.936, 7.457], [-0.004, 5.811, 7.457], [-0.004, 9.686, 7.457], [-1.938, 9.687, 9.307], [-5.812, 9.687, 9.307], [1.938, 1.938, 9.307], [1.938, 5.812, 9.307], [-1.938, 5.812, 9.307], [-3.875, 7.75, 9.466], [-3.875, 11.625, 9.466], [0.0, 0.0, 9.466], [0.0, 3.875, 9.466], [0.0, 7.75, 9.466], [-1.996, 9.771, 11.79], [-5.823, 9.677, 11.756], [2.03, 1.869, 11.794], [1.94, 5.808, 11.767], [-1.934, 5.809, 11.767], [-3.811, 7.689, 11.929], [-3.868, 11.626, 11.928], [-0.056, 0.058, 11.929], [-0.007, 3.892, 11.936], [0.023, 7.736, 11.935], [-1.923, 9.682, 13.818], [-5.803, 9.688, 13.578], [1.939, 1.943, 13.823], [1.943, 5.819, 13.808], [-1.924, 5.811, 13.807], [-3.917, 9.694, 13.836], [-3.813, 13.559, 13.888], [0.019, 1.932, 13.733], [0.01, 5.813, 13.789], [-0.004, 9.694, 13.754], [-1.934, 7.761, 13.732], [-1.931, 11.678, 13.878], [-5.798, 11.574, 13.846], [1.952, 3.861, 13.757], [-1.929, 3.877, 13.788], [-3.826, 7.729, 15.641], [-3.864, 11.618, 15.65], [3.86, 3.915, 15.639], [0.01, 3.872, 15.651], [0.001, 7.756, 15.65], [-1.945, 9.653, 15.702], [-5.683, 9.762, 16.321], [-5.843, 13.544, 15.708], [1.996, 5.782, 15.706], [-1.962, 5.862, 15.708], [-3.053, 18.816, 18.831], [-5.018, 16.916, 18.78], [-2.415, 16.246, 18.797], [-4.324, 14.348, 18.824], [-1.916, 13.557, 18.189], [0.775, 13.062, 18.805], [-3.686, 11.755, 18.836], [-1.145, 11.119, 18.818], [1.457, 10.438, 18.776], [-0.523, 8.532, 18.837], [-5.661, 19.494, 18.822], [-7.597, 17.56, 18.822], [-4.562, 18.403, 20.868], [-6.505, 16.454, 20.866], [-3.908, 15.821, 20.85], [-1.976, 17.755, 20.873], [-3.256, 13.239, 20.897], [-0.711, 12.605, 20.862], [-1.352, 15.142, 20.878], [-2.636, 10.66, 20.899], [-0.04, 10.012, 20.868], [1.883, 11.94, 20.856], [-7.16, 19.056, 20.874], [-5.21, 20.984, 20.863], [-3.072, 18.846, 22.992], [-5.009, 16.908, 22.992], [-2.426, 16.262, 22.992], [-4.363, 14.325, 22.992], [-1.78, 13.679, 22.992], [0.803, 13.033, 22.992], [-3.718, 11.742, 22.992], [-1.134, 11.096, 22.992], [1.449, 10.45, 22.992], [-0.488, 8.512, 22.992], [-5.655, 19.492, 22.992], [-7.592, 17.554, 22.992], [-4.579, 18.415, 25.12], [-6.516, 16.478, 25.12], [-3.933, 15.832, 25.12], [-1.995, 17.769, 25.12], [-3.287, 13.248, 25.12], [-0.704, 12.603, 25.12], [-1.35, 15.186, 25.12], [-2.641, 10.665, 25.12], [-0.058, 10.019, 25.12], [1.88, 11.957, 25.12], [-7.162, 19.061, 25.12], [-5.224, 20.998, 25.12]]}, "notes_on_the_results": {"warnings": ["This interface has reacted: the film has pulled 1 O out of place, breaking each one's shortest bond to the ceramic. So these works are not those of an intact interface.", "The ceramic's top, from which the height is taken, is at its highest O, and 0.60 Å above the bare face's. Of the atoms in its outer 1 Å, 1 of 5 O has risen by 0.60 Å. The rest have kept their heights within 0.1 Å."]}, "run_times": ["search of a film's placings with PET-MAD (118 atoms): 72 s on 16 vCPUs (Intel Xeon).", "r²SCAN+rVV10 relaxation of a slab, 5 runs (48 to 118 atoms): 109 to 750 s each on 16 vCPUs (AMD EPYC, Intel Xeon).", "r²SCAN+rVV10 levels of a slab (118 atoms): 102 s on 16 vCPUs (AMD EPYC)."]}